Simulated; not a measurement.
{"material": "amorphous SiO₂/largely crystalline HfO₂ with an oxide layer of Th, at 10.9×10¹⁴ cations/cm²", "family": "thinner and thicker dipole layers between amorphous silica and largely crystalline hafnia", "design": {"dopant": "Th", "codopant": null, "share": 50, "cations": 12}, "added_cations_1e14_per_cm2": {"Th": 10.88}, "method": "Learned potentials made this structure. NEP89 quenched the two films, and PET-MAD relaxed them, and then, with every mass set to 25 u, melted the middle of the stack at 5000 K, held it at 3200 K for 4.5 ps, cooled it to 1400 K in 9 ps and then to 100 K, and relaxed it. r²SCAN at 500 eV (PAW, Γ point, dipole correction) then relaxed it for up to 12 steps, towards 0.12 eV/Å. Atoms tagged 0 stayed where the potentials put them, and those tagged 2 moved as one body. The undoped stacks' and crystalline oxides' values were calculated beforehand in the DFT code, with the same PAW files. A threshold shift is the vacuum step of a blank, which is the same stack with a layer of HfO₂, less this stack's. The blank's layer has as many cations as this one. What HSE06 adds to the blank is taken from a blank with eight. No cell was tested for whether bonds still join the silica to the hafnia.", "check_against_measurements": "At this dose the method failed its check. With La, Al and Y, mean shifts from the blank were 0.37 V off, where predicting no shift gives 0.29, though the three came out in the measured order. From the stack with no layer, which wasn't the check's zero, they were 0.20 V off. The measured values were interpolated or scaled from other doses, and the other elements and quantities are unchecked at this one. No measured shift was compared for Th.", "limits": "There is no silicon channel, gate metal or fixed charge, and the layer was put at the interface by hand. The potentials have no explicit long-range electrostatics. PET-MAD's energies favour large dipoles more than r²SCAN's do, so it probably exaggerates differences between layers. The slab's free faces can set its gap. The melt's height is fixed by an assumed volume for each oxide, which the added thickness mostly repeats.", "note": "This is one small glass. Its step scatters from glass to glass by 0.6 to 1.2 V, depending on the layer, so only the mean of many is a prediction. A state's shares are as the DFT code divides it among the atoms, and another division would give other shares.", "zero_of_the_shifts": "The blank only adds HfO₂ to HfO₂, which should shift nothing, yet its vacuum step lies 0.41 ± 0.05 V from that of the stack with no layer, for an unknown cause. So the zero of these shifts is unsure by about that much, and those from the blank were mostly more negative than the measured ones.", "threshold_shift_of_all_cells_V": {"mean": -0.515, "standard_error": 0.069, "cells": 127, "mean_from_the_stack_with_no_layer": -0.105}, "r2SCAN": {"vacuum_step_hafnia_less_silica_eV": -0.627, "slab_gap_eV": 4.225, "highest_filled_state_shares": {"O": 0.95, "Si": 0.0, "Hf": 0.05, "Th": 0.0}, "lowest_empty_state_shares": {"O": 0.58, "Si": 0.12, "Hf": 0.04, "Th": 0.27}, "threshold_shift_V": -1.232, "largest_force_left_eV_per_angstrom": 0.163, "dopants": {"Th": {"effective_coordination_number": 5.67, "oxygen_bond_angstrom": 2.35, "share_of_its_oxygens_on_Si": 0.34, "share_of_its_oxygens_on_Hf": 0.44}}, "Si_O_Si_bridges": 41, "oxygens_on_one_Si": 14, "O_O_bonds": 0}, "structure_from_the_learned_potentials": {"cell_angstrom": [10.5, 10.5, 31.0], "elements": "O Si O O O O Si O O O Si O O Si O O Si Si Si O O Si O O O Si Si O Si O O O Si O O Si Si O O Si O Si O Si O O O O Si Si O O Si O O Si O O Si O O O O O O O Si O O O Si O O O Hf O O O O O Hf O O Hf O O Hf O O O Hf O O O Hf O O O Hf O Hf O O O O O O O O O O O Hf O O Hf Hf Hf O O Hf O O Hf Hf Hf Hf Hf Hf Hf O O O Hf Hf Hf O O O O O O Hf O Th O O Th Th Th O O O O O Th O O O O O Th Th Th O O O O Th Th O O O O Th O O Th O O", "tags": "010010001011001101110100101100110100100110001000000100100001011101101111112212221112112212212112212111222112122222112122222121222111111121111212111111111111111111111111111111111111", "positions_angstrom": [[7.891, 5.193, 6.226], [9.327, 1.805, 10.239], [6.822, 0.282, 7.956], [1.609, 0.13, 7.907], [1.749, 1.97, 10.142], [0.536, 1.276, 5.785], [8.693, 3.921, 6.891], [8.406, 7.182, 7.928], [3.786, 0.775, 12.077], [0.491, 7.145, 7.82], [8.963, 4.644, 10.014], [7.799, 1.961, 9.751], [2.058, 3.404, 5.277], [9.74, 7.282, 8.866], [9.814, 6.038, 9.969], [7.28, 9.224, 9.821], [4.563, 2.6, 8.165], [3.362, 7.117, 11.643], [8.343, 4.012, 15.492], [7.625, 4.812, 10.864], [5.439, 8.671, 7.66], [8.644, 9.43, 10.694], [3.94, 5.146, 5.138], [1.858, 6.798, 5.547], [2.37, 4.646, 9.395], [4.308, 0.776, 5.836], [5.655, 7.894, 15.148], [1.052, 7.577, 16.901], [6.03, 9.64, 8.81], [7.02, 7.79, 5.754], [7.618, 0.151, 14.316], [2.905, 3.665, 11.816], [7.302, 1.797, 8.222], [9.75, 8.612, 9.812], [4.41, 7.724, 5.392], [0.564, 7.515, 6.224], [7.207, 9.526, 13.208], [9.622, 7.086, 5.596], [4.414, 2.258, 5.088], [2.69, 3.302, 10.262], [9.268, 0.433, 11.102], [1.221, 1.483, 8.709], [6.127, 2.892, 8.263], [3.434, 6.524, 5.874], [6.732, 8.143, 13.936], [3.928, 3.719, 7.211], [5.436, 10.142, 5.479], [4.317, 1.161, 7.428], [8.194, 6.815, 6.347], [3.628, 3.622, 5.622], [8.135, 2.38, 6.938], [3.103, 7.076, 10.02], [0.884, 2.815, 6.206], [3.536, 6.479, 7.484], [10.119, 1.39, 8.901], [1.424, 10.497, 6.285], [8.848, 4.271, 8.451], [2.868, 0.084, 5.548], [5.616, 8.594, 6.043], [4.665, 6.641, 15.001], [0.703, 9.109, 5.966], [6.013, 10.048, 12.265], [0.183, 5.796, 14.729], [4.865, 10.035, 9.881], [10.112, 3.799, 6.117], [4.102, 2.663, 9.716], [3.485, 5.861, 9.01], [1.507, 2.741, 7.722], [4.89, 5.234, 9.501], [8.384, 8.935, 12.218], [4.569, 9.995, 11.512], [3.713, 8.683, 11.946], [2.094, 6.452, 12.416], [4.608, 9.162, 20.935], [10.15, 0.678, 24.383], [8.402, 10.062, 24.096], [8.874, 0.887, 16.945], [6.65, 9.74, 25.908], [8.401, 7.338, 23.904], [8.398, 2.089, 23.896], [9.931, 4.671, 20.225], [1.792, 1.563, 20.087], [6.767, 3.199, 21.258], [4.899, 8.593, 25.485], [10.144, 6.056, 22.195], [6.754, 7.512, 16.289], [1.399, 8.594, 25.488], [1.398, 4.816, 24.098], [1.969, 0.301, 15.353], [4.899, 10.063, 24.093], [8.399, 3.34, 25.482], [6.67, 0.781, 22.2], [8.4, 4.814, 24.096], [9.654, 3.195, 14.929], [8.36, 7.084, 21.684], [3.15, 2.047, 25.852], [3.154, 7.299, 25.861], [1.696, 9.313, 21.685], [6.649, 5.927, 24.387], [10.165, 0.898, 22.297], [0.069, 7.907, 18.691], [2.361, 3.987, 14.753], [4.897, 4.815, 24.097], [6.646, 7.299, 25.856], [6.648, 2.048, 25.85], [3.267, 3.563, 22.12], [3.052, 4.284, 17.527], [4.896, 7.34, 23.901], [9.989, 3.349, 21.769], [4.897, 2.089, 23.896], [10.146, 2.046, 25.855], [1.399, 10.064, 24.096], [3.149, 0.678, 24.381], [1.396, 7.342, 23.906], [4.144, 7.385, 17.872], [8.537, 1.883, 21.762], [8.401, 8.592, 25.487], [4.846, 2.469, 21.768], [3.148, 9.74, 25.908], [1.396, 2.091, 23.898], [4.898, 3.34, 25.482], [10.151, 9.739, 25.912], [10.147, 7.297, 25.864], [1.24, 7.477, 21.728], [10.149, 5.93, 24.39], [1.509, 2.619, 21.821], [1.398, 3.342, 25.484], [6.651, 0.677, 24.38], [3.148, 5.93, 24.389], [6.424, 10.323, 20.292], [9.923, 7.986, 20.659], [6.19, 2.08, 18.294], [9.849, 9.116, 14.944], [6.74, 3.711, 19.268], [5.013, 7.41, 21.808], [2.925, 10.336, 20.603], [6.648, 4.488, 25.91], [6.37, 9.738, 18.351], [6.178, 5.04, 17.844], [6.617, 6.262, 22.36], [4.494, 2.008, 16.125], [10.148, 4.487, 25.912], [9.92, 1.167, 18.584], [3.147, 4.488, 25.912], [1.056, 4.618, 13.107], [7.499, 5.155, 14.672], [3.142, 6.561, 22.028], [3.564, 2.144, 18.282], [6.503, 7.291, 18.511], [5.213, 4.483, 15.576], [0.307, 5.615, 18.625], [4.721, 1.089, 20.236], [3.168, 1.012, 22.263], [4.622, 3.62, 19.787], [4.936, 9.303, 15.573], [9.025, 7.204, 15.553], [0.747, 2.327, 17.508], [5.044, 3.519, 13.628], [1.017, 2.038, 13.393], [3.171, 10.34, 18.448], [8.804, 7.641, 17.81], [6.586, 0.772, 16.479], [3.161, 1.816, 13.909], [0.796, 4.471, 16.688], [7.027, 8.407, 20.83], [1.453, 4.297, 20.489], [9.009, 4.917, 16.696], [7.138, 2.972, 15.882], [3.164, 5.575, 19.487], [5.543, 4.412, 11.452], [8.895, 3.171, 19.304], [5.163, 6.333, 20.163], [8.145, 5.754, 20.142], [8.333, 0.693, 20.05], [10.274, 0.764, 14.9], [1.873, 7.438, 19.765], [0.296, 9.903, 18.536], [2.887, 8.859, 16.798], [9.762, 3.328, 10.763], [4.69, 6.25, 12.048]]}, "structure_after_r2SCAN": {"cell_angstrom": [10.5, 10.5, 31.0], "elements": "O Si O O O O Si O O O Si O O Si O O Si Si Si O O Si O O O Si Si O Si O O O Si O O Si Si O O Si O Si O Si O O O O Si Si O O Si O O Si O O Si O O O O O O O Si O O O Si O O O Hf O O O O O Hf O O Hf O O Hf O O O Hf O O O Hf O O O Hf O Hf O O O O O O O O O O O Hf O O Hf Hf Hf O O Hf O O Hf Hf Hf Hf Hf Hf Hf O O O Hf Hf Hf O O O O O O Hf O Th O O Th Th Th O O O O O Th O O O O O Th Th Th O O O O Th Th O O O O Th O O Th O O", "tags": "010010001011001101110100101100110100100110001000000100100001011101101111112212221112112212212112212111222112122222112122222121222111111121111212111111111111111111111111111111111111", "positions_angstrom": [[7.891, 5.193, 6.226], [9.338, 1.811, 10.225], [6.822, 0.282, 7.956], [1.609, 0.13, 7.907], [1.741, 2.003, 10.128], [0.536, 1.276, 5.785], [8.693, 3.921, 6.891], [8.406, 7.182, 7.928], [3.724, 0.841, 11.988], [0.491, 7.145, 7.82], [8.971, 4.653, 10.004], [7.812, 1.977, 9.745], [2.058, 3.404, 5.277], [9.74, 7.282, 8.866], [9.843, 6.037, 9.959], [7.282, 9.209, 9.796], [4.563, 2.6, 8.165], [3.374, 7.168, 11.606], [8.308, 4.187, 15.11], [7.675, 4.839, 10.883], [5.439, 8.671, 7.66], [8.648, 9.436, 10.658], [3.94, 5.146, 5.138], [1.858, 6.798, 5.547], [2.372, 4.672, 9.382], [4.308, 0.776, 5.836], [5.484, 8.092, 14.898], [1.17, 7.5, 16.591], [6.03, 9.64, 8.81], [7.02, 7.79, 5.754], [7.62, 0.192, 14.198], [2.913, 3.71, 11.768], [7.302, 1.797, 8.222], [9.762, 8.619, 9.794], [4.41, 7.724, 5.392], [0.564, 7.515, 6.224], [7.134, 9.658, 13.054], [9.622, 7.086, 5.596], [4.414, 2.258, 5.088], [2.708, 3.318, 10.234], [9.273, 0.438, 11.085], [1.221, 1.483, 8.709], [6.127, 2.892, 8.263], [3.434, 6.524, 5.874], [6.507, 8.278, 13.632], [3.928, 3.719, 7.211], [5.436, 10.142, 5.479], [4.317, 1.161, 7.428], [8.194, 6.815, 6.347], [3.628, 3.622, 5.622], [8.135, 2.38, 6.938], [3.162, 7.138, 9.972], [0.884, 2.815, 6.206], [3.536, 6.479, 7.484], [10.117, 1.386, 8.883], [1.424, 10.497, 6.285], [8.848, 4.271, 8.451], [2.868, 0.084, 5.548], [5.616, 8.594, 6.043], [4.403, 6.911, 14.823], [0.703, 9.109, 5.966], [6.045, 10.312, 12.078], [0.052, 5.984, 14.362], [4.832, 10.065, 9.815], [10.112, 3.799, 6.117], [4.103, 2.655, 9.703], [3.505, 5.882, 9.01], [1.507, 2.741, 7.722], [4.897, 5.226, 9.469], [8.347, 8.948, 12.173], [4.544, 10.088, 11.442], [3.788, 8.73, 11.926], [2.053, 6.53, 12.283], [4.729, 9.452, 20.544], [10.238, 1.014, 23.99], [8.49, 10.398, 23.704], [9.01, 1.152, 16.692], [6.738, 10.076, 25.515], [8.489, 7.674, 23.512], [8.485, 2.424, 23.504], [10.013, 4.941, 20.034], [1.597, 1.608, 19.699], [6.777, 3.548, 20.998], [4.987, 8.928, 25.093], [10.234, 6.373, 21.783], [6.641, 7.594, 15.938], [1.486, 8.93, 25.096], [1.486, 5.151, 23.706], [2.026, 0.479, 15.25], [4.987, 10.399, 23.701], [8.486, 3.675, 25.09], [6.793, 1.091, 21.777], [8.488, 5.149, 23.704], [9.506, 3.361, 14.372], [8.436, 7.428, 21.285], [3.238, 2.383, 25.46], [3.242, 7.634, 25.468], [1.805, 9.605, 21.363], [6.737, 6.263, 23.995], [10.273, 1.233, 21.901], [0.06, 8.034, 18.287], [2.211, 4.131, 14.573], [4.985, 5.15, 23.705], [6.734, 7.635, 25.463], [6.736, 2.383, 25.458], [3.263, 3.858, 21.678], [3.08, 4.651, 17.196], [4.983, 7.675, 23.508], [10.128, 3.699, 21.619], [4.985, 2.424, 23.504], [10.234, 2.382, 25.463], [1.486, 10.4, 23.703], [3.237, 1.014, 23.989], [1.484, 7.677, 23.514], [4.216, 7.607, 17.649], [8.64, 2.222, 21.332], [8.488, 8.927, 25.094], [4.85, 2.784, 21.366], [3.236, 10.076, 25.516], [1.484, 2.427, 23.506], [4.986, 3.675, 25.09], [10.239, 10.074, 25.519], [10.234, 7.632, 25.472], [1.322, 7.801, 21.327], [10.236, 6.265, 23.998], [1.51, 2.805, 21.428], [1.485, 3.677, 25.092], [6.739, 1.012, 23.988], [3.236, 6.265, 23.997], [6.519, 10.715, 19.874], [10.003, 8.324, 20.246], [6.62, 2.158, 18.282], [9.994, 9.229, 14.671], [6.804, 3.985, 19.022], [5.128, 7.726, 21.443], [3.045, 10.558, 20.235], [6.736, 4.823, 25.518], [6.446, 9.933, 17.989], [6.197, 5.255, 17.531], [6.724, 6.601, 21.997], [4.478, 2.301, 16.052], [10.236, 4.822, 25.52], [10.142, 1.282, 18.359], [3.235, 4.823, 25.52], [0.928, 4.652, 12.861], [7.438, 5.338, 14.315], [3.234, 6.874, 21.636], [3.19, 2.401, 17.94], [6.546, 7.57, 18.184], [5.169, 4.786, 15.469], [0.201, 5.909, 18.382], [4.711, 1.379, 19.859], [3.207, 1.314, 21.865], [4.678, 3.848, 19.366], [4.861, 9.537, 15.328], [8.91, 7.394, 15.079], [0.901, 2.613, 17.244], [4.992, 3.627, 13.544], [1.048, 2.096, 13.218], [3.214, 10.584, 18.117], [8.809, 7.863, 17.338], [6.665, 1.052, 16.335], [3.174, 1.989, 13.825], [0.822, 4.931, 16.406], [7.107, 8.735, 20.447], [1.494, 4.312, 19.902], [9.01, 5.05, 16.322], [7.108, 3.199, 15.635], [3.303, 5.83, 19.2], [5.552, 4.442, 11.458], [8.956, 3.361, 19.316], [5.295, 6.552, 19.869], [8.207, 6.039, 19.81], [8.558, 0.835, 19.722], [10.291, 0.896, 14.706], [1.933, 7.688, 19.388], [0.444, 10.023, 17.951], [2.849, 9.042, 16.534], [9.791, 3.336, 10.731], [4.676, 6.276, 12.017]]}, "run_times": ["melt and quench of 2 cells with the learned potential PET-MAD, 64 runs (180 atoms): 2,198 to 5,347 s each on 4 vCPUs (AMD EPYC, Intel Xeon).", "r²SCAN relaxation, 127 runs (180 atoms): 214 to 1,680 s each on 16 vCPUs (AMD EPYC, Intel Xeon).", "HSE06 single point, 4 runs (180 atoms): 546 to 1,137 s each on 16 vCPUs (AMD EPYC, Intel Xeon)."]}